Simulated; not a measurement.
{"formula": "SrPd2In2", "space_group": "P4/nmm", "property": "Bader charges", "method": {"name": "r²SCAN, with Bader's analysis of the density", "program": "our DFT code", "known_error": "In our tests on over 100 crystals, our DFT code's and VASP's mean charges of an element differed by 0.01 e in the median, and by about 0.3 e at most, in perchlorates, where our DFT code's match a calculation with all the electrons."}, "notes": ["Sites are numbered by element in the order of the structure's list, and are given only where an element's atoms differ by 0.05 e or more.", "A Bader charge is not an oxidation state: in a salt it's usually smaller, and in an alloy it also counts how the atoms share the space.", "Our own script averages the atoms' charges, and gives any maximum of the density on a bond between two like atoms of a non-metal or metalloid to those atoms.", "Electrons between the atoms, as in an electride, count as an atom's unless the density has a maximum there."], "structure": {"origin_choice": 2, "cell": {"a": 4.756, "c": 10.393}, "sites": [["Sr", "2c", 0.25, 0.25, 0.2371], ["Pd", "2a", 0.75, 0.25, 0], ["Pd", "2c", 0.25, 0.25, 0.6263], ["In", "2b", 0.75, 0.25, 0.5], ["In", "2c", 0.25, 0.25, 0.8808]], "relaxed_in": "r²SCAN", "starting_structure": "a calculated one from the Alexandria database"}, "values": {"mean_charges_e": {"Sr": 1.44, "Pd": -0.95, "In": 0.23}, "charges_of_unlike_sites_e": {"Pd1": -0.84, "Pd2": -1.06}, "mean_basin_volumes_Å3": {"Sr": 20.1, "Pd": 25.7, "In": 23.0}}, "ground_state": {"method": "r²SCAN", "program": "our DFT code", "energy_above_hull_meV_per_atom": 23, "magnetic_order": "none"}, "run_times": {"this_property": ["Our DFT code, r²SCAN single point with Bader charges (10 atoms, 384 k-points): 27 s on 4 vCPUs (AMD EPYC)."]}}